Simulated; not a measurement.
{"formula": "ZnZrF6", "space_group": "R-3", "property": "band gap", "method": {"name": "HSE06, without phonons or spin–orbit coupling, but for the values that name the coupling", "program": "dft"}, "notes": ["Coordinates of k are in the reciprocal axes of the conventional cell."], "structure": {"cell": {"a": 5.379, "c": 14.042}, "sites": [["Zn", "3a", 0, 0, 0], ["Zr", "3b", 0, 0, 0.5], ["F", "18f", 0.0004, 0.4009, 0.7503]], "relaxed_in": "r²SCAN", "starting_structure": "a calculated one from the Open Quantum Materials Database"}, "values": {"band_gap_eV": 8.5, "gap_type": "indirect", "valence_top_at": "zone-boundary point k = (0.5, 0, 0.5)", "conduction_bottom_at": "zone-boundary point k = (0, 0.5, 1)", "least_direct_gap_eV": 8.66, "least_direct_gap_at": "zone-boundary point k = (0.5, 0, 0.5)", "band_gap_with_spin_orbit_eV": 8.49}, "ground_state": {"method": "r²SCAN", "program": "dft", "energy_above_hull_meV_per_atom": 15, "band_gap_eV": 6.62, "magnetic_order": "none"}, "notes_on_the_results": {"notes": ["The gap with spin–orbit coupling is HSE06's, less the 0.01 eV that the coupling takes from the gap in r²SCAN on this structure."], "on_the_method": {"known_error": "In our tests on 19 halides to which it gave over 6 eV, HSE06 was 2 eV narrower than the measured gap on average."}}, "run_times": {"this_property": ["HSE06 single point with band energies (8 atoms, 50 k-points, bands at 5 k-points): 11 s on 16 vCPUs (AMD EPYC).", "r²SCAN+SOC single point with band energies (8 atoms, 98 k-points, with a search for the band edges over many further k-points): 8 s on 16 vCPUs (AMD EPYC).", "Together these used 5.1 vCPU-minutes.", "Of these, the runs added for a study of the band edges with spin–orbit coupling (methods run: r²SCAN+SOC) used 2.1 vCPU-minutes.", "A calculation may also rest on runs that weren't added for it."]}}